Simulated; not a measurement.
{"formula": "PtCrTaO6", "space_group": "P4_2nm", "property": "magnetic ordering temperature, exchange couplings and magnons", "method": {"name": "r²SCAN+U (U = 1 eV on Cr) fit to collinear orders' energies, with a classical Monte Carlo", "program": "The DFT code and UppASD 6.0.2", "known_error": "On oxides and fluorides with a U it was mostly too low, and came within a quarter of the measured ordering temperature for 7 of 9 in our first test but only 1 of 11 in a second, where it gave 0.1 to 2 times the measured one, and it was far too high for a ferromagnetic iodide."}, "notes": ["These values belong to the calculated collinear order, which may well not be the real one, and another order would have others.", "The couplings are from the energies of collinear orders, with the relaxed crystal held. 14 runs were made, in cells of up to 36 atoms. The k-meshes have 24 to 75 points.", "The model leaves out anisotropy, which can hold a collinear order against a small gain.", "The Curie–Weiss temperature is much rougher than an ordering temperature, and can have the wrong sign where couplings compete.", "A coupling's neighbours are the number of such pairs that an atom of its first site has, on average.", "With the same couplings, quantum spins S would have mean-field and Curie–Weiss temperatures (S + 1)/S times as large as these classical ones.", "With a U the couplings and magnons may still be too strong. Classical spins order too low, which can hide that in the temperature.", "The values leave out spin–orbit coupling.", "The remaining notes are on the crystal's structure and ground state.", "In our tests on oxides, the gap in r²SCAN with a U missed measured ones by 0.5 eV on average, and was about as often too wide as too narrow.", "r²SCAN+U can choose the wrong magnetic order, or give one to a crystal that really has none."], "caution": "Some of these results are doubtful; see the notes after them.", "structure": {"cell": {"a": 4.621, "c": 9.185}, "sites": [["Pt", "2a", 0, 0, 0], ["Cr", "2a", 0, 0, 0.3341], ["Ta", "2a", 0, 0, 0.6657], ["O", "4c", 0.1934, 0.1934, 0.1695], ["O", "4c", 0.1951, 0.1951, 0.5031], ["O", "4c", 0.1972, 0.1972, 0.8292]], "relaxed_in": "r²SCAN+U (U = 1 eV on Cr)", "starting_structure": "a calculated one from the Alexandria database"}, "values": {"neel_temperature_K": null, "mean_field_temperature_K": null, "curie_weiss_temperature_K": -35, "model_keeps_the_order": false, "magnon_bandwidth_meV": null, "mean_spins_with_what_they_induce_μB": {"Cr": 3.0}, "chief_couplings": [{"pair": "Cr–Cr", "distance_Å": 4.62, "neighbours": 4, "spins": "half opposed", "J_meV": -0.16}, {"pair": "Cr–Cr", "distance_Å": 5.64, "neighbours": 4, "spins": "half opposed", "J_meV": -0.59}, {"pair": "Cr–Cr", "distance_Å": 5.64, "neighbours": 4, "spins": "half opposed", "J_meV": -0.41}, {"pair": "Cr–Cr", "distance_Å": 6.54, "neighbours": 2, "spins": "opposed", "J_meV": -2.25}, {"pair": "Cr–Cr", "distance_Å": 9.18, "neighbours": 2, "spins": "parallel", "J_meV": -0.03}]}, "ground_state": {"method": "r²SCAN+U", "program": "dft", "energy_above_hull_meV_per_atom": 13, "magnetic_order": "antiferromagnetic"}, "notes_on_the_results": {"notes": ["They are fitted to E = −Σ J e·e over pairs of unit vectors, so a positive J favours parallel spins. There are 5 couplings, out to 9.2 Å, which take in those of longer bonds. The fit has no separate term for 3 bonds within that reach, the shortest at 6.54 Å, so their couplings are either missing or taken in by others. The fit misses the energies by 0.01 meV per spin, where those energies span 6.9 meV per spin.", "All of one atom's couplings add up to: Cr +4.45 meV. In such a sum each counts as positive where it favours this order. In the model, parallel spins lie 6.8 meV per spin above this order, with the structure held.", "Cooled in UppASD, the model ends in a spiral or canted state, 0.21 meV per spin below this order. That gain is 8.6% of the cooled state's energy. In that state the Cr–Cr pairs at 5.64 Å that are parallel in this order have a mean cosine of −0.20, and the Cr–Cr pairs at 5.64 Å that are opposed in this order have a mean cosine of −0.20.", "In a classical Monte Carlo (UppASD) the cooled state orders at 4.2 K, against 19 K in mean field. Since that state isn't the collinear order that was calculated, neither of its temperatures is given as a value."]}, "run_times": {"this_property": ["r²SCAN+U single point, 5 runs (36 atoms, spin-polarised): from 16 s (36 k-points) to 27 s (32 k-points) on 16 vCPUs (AMD EPYC), summing to 1.7 min.", "r²SCAN+U single point, 9 runs (spin-polarised): from 21 s (18 atoms, 75 k-points) to 46 s (36 atoms, 32 k-points) on 4 vCPUs (AMD EPYC), summing to 5.6 min.", "UppASD, classical Heisenberg Monte Carlo temperature scan with the model's ground state (4 spins and 32 couplings per cell, supercells of some thousands of spins): 47 s on 16 vCPUs (AMD EPYC).", "Together these used 63 vCPU-minutes."]}}